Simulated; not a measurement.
{"formula": "WRh2Pt", "space_group": "I4/mmm", "property": "orbital make-up of the electronic states", "method": {"name": "r²SCAN, with Löwdin's projections of the states", "program": "our DFT code", "known_error": "In our tests on 61 crystals, our DFT code and VASP agreed within 0.05 eV on a centre and 1 point on a share nine times in ten, but another choice of orbitals often changes a share by 10 to 60% of itself, and typically moves a centre by 0.1 eV, or by 0.3 for an early metal's d and 0.7 for a metal's p."}, "notes": ["Our DFT code projects the states on free atoms' orbitals, made orthogonal by Löwdin's method, and our own script averages over energy, so counts and shares are approximate.", "A shell's centre is the mean energy of the middle 80% of its filled states, over all its element's atoms, and its marks are the means around their 10% and 90% points. Its count includes its share of the bonds, so a formally empty shell has one too.", "Energies are from the Fermi level, and states are counted down to −12 eV, or −17 for W 5d. A shell may have gaps between its marks, so its centre is a mean and needn't be a level. Weight in a distant band can pull a mark far out, and the centre too.", "Densities of states are of both spins, and are converged to about 5%, except beside narrow peaks and in dips. Those at the Fermi level are averaged over about 0.1 eV, so beside a steep edge they take in its tail.", "The rest of the states lies in shells that aren't named, such as most elements' outer s, or in no orbital, as between the atoms. Most metals' empty p shells aren't projected on, so their neighbours' counts and shares take in part of that weight.", "These states are calculated without spin–orbit coupling, which would split Pt 5d and W 5d."], "structure": {"cell": {"a": 3.897, "c": 7.628}, "sites": [["W", "2a", 0, 0, 0], ["Rh", "4d", 0, 0.5, 0.25], ["Pt", "2b", 0, 0, 0.5]], "relaxed_in": "r²SCAN", "starting_structure": "a calculated one from the Alexandria database"}, "values": {"filled_shells": {"W 5d": {"electrons_per_atom": 4.7, "centre_eV": -3.39, "lower_mark_eV": -6.1, "upper_mark_eV": -0.8}, "Rh 4d": {"electrons_per_atom": 8.2, "centre_eV": -3.11, "lower_mark_eV": -5.8, "upper_mark_eV": -0.8}, "Pt 5d": {"electrons_per_atom": 8.8, "centre_eV": -4.08, "lower_mark_eV": -6.1, "upper_mark_eV": -1.1}}, "states_at_the_fermi_level_per_eV_per_atom": 0.75, "mean_states_per_eV_per_atom_in_ranges_from_the_fermi_level": {"−1.5 to 0 eV": 0.95, "−0.3 to 0 eV": 0.97, "0 to 0.3 eV": 0.74, "0 to 1.5 eV": 0.71}, "shares_at_the_fermi_level_percent": {"Rh 4d": 49, "Pt 5d": 22, "W 5d": 19, "the rest": 11}, "states_at_the_fermi_level_per_eV_per_atom_of_its_element": {"W 5d": 0.55, "Rh 4d": 0.73, "Pt 5d": 0.65}}, "ground_state": {"method": "r²SCAN", "program": "our DFT code", "energy_above_hull_meV_per_atom": 44, "magnetic_order": "none"}, "notes_on_the_results": {"notes": ["Within 1.5 eV of the Fermi level the density of states, per eV and atom and averaged over about 0.1 eV, is highest (1.25) at the lower end of that range. Within 1.5 eV of the Fermi level it is lowest (0.63) at +0.50 eV."]}, "run_times": {"this_property": ["Our DFT code, r²SCAN single point with density of states (4 atoms, 10×10×10 k-mesh, 19×19×19 k-mesh for the density of states): 62 s on 4 vCPUs (Intel Xeon)."]}}